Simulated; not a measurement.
{"formula": "ZrSi", "space_group": "Pnma", "property": "Raman spectrum", "method": {"name": "harmonic modes at Γ, from force constants by perturbation theory in r²SCAN", "program": "The DFT code, with our own scripts for the modes and their symmetries", "known_error": "In our tests on 8 metals, half of 23 measured Raman lines were met within 2.1%, but three were 13 to 15% off."}, "notes": ["Only a few kinds of bond are examined in naming a mode's motion, so it may also stretch others.", "The lines' areas aren't calculated.", "The k-points can move a metal's low modes far: in our tests a denser mesh raised one by half in one metal, and made a large imaginary one real in another."], "caution": "Some of these results are doubtful; see the notes after them.", "values": {"lines_allowed_by_symmetry": 12, "strongest_line_cm-1": null, "strongest_line_percent_of_area": null, "strongest_line_efficiency_1e-9_per_cm_per_sr": null, "total_efficiency_1e-9_per_cm_per_sr": null, "lines": [{"frequency_cm-1": 150, "symmetry": "Ag", "kinetic_energy_and_motion": "Zr 90%"}, {"frequency_cm-1": 153, "symmetry": "B1g", "kinetic_energy_and_motion": "Zr 90%"}, {"frequency_cm-1": 174, "symmetry": "B2g", "kinetic_energy_and_motion": "Zr 93%"}, {"frequency_cm-1": 180, "symmetry": "B3g", "kinetic_energy_and_motion": "Zr 100%"}, {"frequency_cm-1": 192, "symmetry": "Ag", "kinetic_energy_and_motion": "Zr 92%"}, {"frequency_cm-1": 201, "symmetry": "B2g", "kinetic_energy_and_motion": "Zr 97%"}, {"frequency_cm-1": 318, "symmetry": "Ag", "kinetic_energy_and_motion": "Si 85%"}, {"frequency_cm-1": 337, "symmetry": "B2g", "kinetic_energy_and_motion": "Si 98%"}, {"frequency_cm-1": 358, "symmetry": "B2g", "kinetic_energy_and_motion": "Si 91%; stretches Si–Si"}, {"frequency_cm-1": 365, "symmetry": "Ag", "kinetic_energy_and_motion": "Si 97%; stretches Si–Si"}, {"frequency_cm-1": 386, "symmetry": "B3g", "kinetic_energy_and_motion": "Si 100%; stretches Si–Si"}, {"frequency_cm-1": 396, "symmetry": "B1g", "kinetic_energy_and_motion": "Si 90%; stretches Si–Si"}], "optical_modes_by_where_symmetry_allows_them": {"Raman": "4Ag + 2B1g + 4B2g + 2B3g", "infrared": "3B1u + B2u + 3B3u", "neither Raman nor infrared": "2Au"}}, "structure": {"cell": {"a": 7.006, "b": 3.794, "c": 5.317}, "sites": [["Zr", "4c", 0.1755, 0.25, 0.125], ["Si", "4c", 0.0428, 0.25, 0.637]], "relaxed_in": "r²SCAN", "starting_structure": "a calculated one from the Materials Project"}, "ground_state": {"method": "r²SCAN", "program": "dft", "energy_above_hull_meV_per_atom": 0, "magnetic_order": "none"}, "notes_on_the_results": {"notes": ["In r²SCAN the crystal has no gap, so any laser would be in resonance.", "A separate calculation of its harmonic spectrum, by frozen waves, found no imaginary mode at its own wavevectors."]}, "run_times": {"this_property": ["r²SCAN DFPT Γ-point phonons with their ground state (8 atoms, 630 k-points): 3.9 min on 16 vCPUs (AMD EPYC)."]}}